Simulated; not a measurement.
{"material": "Pm-3m NiAl(110) on P4₂/mnm MoO₂(100)", "family": "joints between two conductors", "design": {"substrate": "MoO2 P4_2/mnm", "film": "NiAl", "fit": 1}, "method": "One abrupt interface between two stoichiometric slabs in vacuum, at 0 K, with the film strained to the substrate. Indices are on the axes of each space group's standard setting. Each crystal was relaxed beforehand in r²SCAN+rVV10 in VASP. The learned potential PET-MAD ranked its faces and endings, and with D3 chose the arrangement, and but for magnetic metals and some other magnets set the film's thinning and inner displacements and each slab's far face, which DFT holds as they are. r²SCAN+rVV10 in our DFT code (PAW, 480 eV, dipole correction) relaxed up to 6 Å on each side of the interface, and the same atoms of each slab alone, for up to three pairs of endings. The values are those of the pair with the highest work of separation less the cost of its two cuts, which is the potential's less what the bare slabs gain in DFT.", "check_against_measurements": {"summary": "The works were compared with published values for 30 pairs. The 6 pairs of solid elements, whose values rest on estimated surface energies, were 0.27 J/m² off (root mean square), but the 24 of a metal on a carbide, nitride or boride, mostly measured as liquid drops and then raised by 28% (the median by which the solid metals' calculated surface energies exceed their liquids' measured surface tensions), were 1.3 J/m² too high on average, and their differences hardly beat predicting none (1.15 against 1.26 J/m²). The work functions of 41 faces, nearly all of elements, were 0.31 eV off, and 0.11 eV too low on average. Works between other compounds, and the distance, are unchecked. About a fifth of the library was added after this comparison: most of its magnets, ordered alloys and semimetals, every crystal of over 24 atoms, and those with Pr, Nd or a noble gas.", "properties": {"work of separation": {"bar": "missed, with an error in a change of 1.18 J/m², against a bar of 0.45 and 1.44 for predicting no change", "least_change_taken_as_resolved": "1.45 J/m²"}, "contact potential": {"bar": "missed, with an error in a change of 0.41 eV, against a bar of 0.30 and 0.82 for predicting no change", "least_change_taken_as_resolved": "0.45 eV"}}}, "warnings": ["MoO₂ is taken to have no magnetic order, and so has no spin here, whether or not r²SCAN would give it a moment.", "Nothing tests how far the two crystals would react in time, or whether this interface could be grown. Other faces, endings or oxygen contents can give very different values."], "substrate": {"formula": "MoO2", "space_group": "P4_2/mnm", "lattice_lengths_A": [4.912, 4.912, 2.706], "face": "(100)", "cells_in_the_ending": 1, "outer_planes_before_relaxing": "O, Mo at 1.1 Å, O at 2.1 Å, O at 2.5 Å", "on_the_relaxed_bare_face": "each element's outermost atom lies at a depth of 0.0 Å for O and 1.4 Å for Mo", "bare_work_function_eV": 6.11}, "film": {"formula": "NiAl", "space_group": "Pm-3m", "lattice_lengths_A": [2.857, 2.857, 2.857], "face": "(110)", "cells_in_the_ending": 1, "outer_planes_before_relaxing": "NiAl, NiAl at 2.0 Å", "on_the_relaxed_bare_face": "each element's outermost atom lies at a depth of 0.0 Å for Al and 0.2 Å for Ni", "note": "The lattice lengths are the unstrained crystal's, and the bare levels the strained film's.", "bare_work_function_eV": 4.87}, "fit": "6 cells of NiAl(110) on 5 of MoO₂(100), with [1-11] along [010], in 66.5 Å² and 147 atoms; the film is strained by −0.8% and −3.4% in the plane and +1.4% along its normal", "values": {"work_of_separation_J_per_m2": 1.37, "shortest_distance_across_A": 1.77, "contact_potential_eV": -1.24}, "standard_errors": {}, "definitions": {"work_of_separation_J_per_m2": "The energy to part the interface into two relaxed slabs, with the film still strained.", "shortest_distance_across_A": "The shortest distance between an atom of the substrate and one of the film.", "contact_potential_eV": "The film's work function less the substrate's, on the bare faces that join."}, "search": ["the learned potential PET-MAD, with D3's dispersion, relaxed 32 placings, and has a work of separation of 1.14 J/m² for this one", "MoO₂ ends, before relaxing and in one cell of its face, in O, Mo at 1.1 Å, O at 2.1 Å, O at 2.5 Å", "NiAl ends, before relaxing and in one cell of its face, in NiAl, NiAl at 2.0 Å"], "other_endings": [], "bonding": "shortest distance across 1.77 Å (Al–O, the film's atom first); contacts within 1.17 times their covalent radii and 0.7 Å of both atoms' shortest: Al–O 10.5 per nm² at 1.77–1.99 Å, Ni–O 6.0 per nm² at 1.95–2.09 Å, Al–Mo 1.5 per nm² at 2.63 Å, Ni–Mo 6.0 per nm² at 2.75–3.05 Å", "structure": {"cell_A": [[0.0, 4.912, 0.0], [-13.528, 0.0, 0.0], [0.0, 0.0, 38.4]], "symbols": "O Mo O O Mo O O Mo O O Mo O O Mo O O Mo O O Mo O O Mo O O Mo O O Mo O O Mo O O Mo O O Mo O O Mo O O Mo O O Mo O O Mo O O Mo O O Mo O O Mo O O Mo O O Mo O O Mo O O Mo O O Mo O Ni Al Ni Al Ni Al Ni Al Ni Al Ni Al Ni Al Ni Al Ni Al Ni Al Ni Al Ni Al Ni Al Ni Al Ni Al Ni Al Ni Al Ni Al Ni Al Ni Al Ni Al Ni Al Ni Al Ni Al Ni Al Ni Al Ni Al Ni Al Ni Al Ni Al Ni Al Ni Al Ni Al Ni Al Ni Al Ni Al", "substrate_atoms": 75, "positions_from_the_learned_potential_A": [[-9.48, 0.17, 7.31], [-10.83, 0.02, 8.65], [-9.47, 3.78, 9.52], [-10.82, 1.4, 9.89], [-9.47, 2.44, 11.06], [-10.82, 3.53, 12.07], [-9.47, 1.07, 12.39], [-10.82, 0.0, 13.48], [-9.47, 3.84, 14.51], [-10.84, 1.37, 14.9], [-9.44, 2.5, 15.92], [-10.81, 3.56, 17.06], [-9.48, 1.17, 17.38], [-10.69, 0.03, 18.42], [-9.36, 3.52, 19.47], [-6.77, 0.17, 7.31], [-8.12, 0.02, 8.65], [-6.77, 3.78, 9.52], [-8.12, 1.4, 9.89], [-6.77, 2.44, 11.06], [-8.12, 3.53, 12.07], [-6.76, 1.07, 12.39], [-8.12, 0.0, 13.48], [-6.79, 3.81, 14.52], [-8.14, 1.35, 14.86], [-6.9, 2.45, 15.91], [-8.12, 3.61, 17.01], [-6.78, 1.11, 17.46], [-8.26, 0.03, 18.41], [-6.6, 4.17, 19.43], [-4.06, 0.17, 7.31], [-5.42, 0.02, 8.65], [-4.06, 3.78, 9.52], [-5.41, 1.4, 9.89], [-4.06, 2.44, 11.06], [-5.41, 3.53, 12.07], [-4.06, 1.07, 12.39], [-5.41, 0.0, 13.48], [-4.05, 3.81, 14.47], [-5.43, 1.42, 14.93], [-3.91, 2.48, 15.85], [-5.41, 3.53, 16.78], [-4.03, 1.19, 17.33], [-5.24, 4.85, 18.1], [-4.15, 3.46, 19.04], [-1.36, 0.17, 7.31], [-2.71, 0.02, 8.65], [-1.35, 3.78, 9.52], [-2.71, 1.4, 9.89], [-1.35, 2.44, 11.06], [-2.71, 3.53, 12.07], [-1.35, 1.07, 12.39], [-2.71, 0.0, 13.48], [-1.34, 3.81, 14.49], [-2.68, 1.33, 14.84], [-1.44, 2.47, 15.91], [-2.7, 3.66, 16.87], [-1.37, 1.14, 17.38], [-2.76, 4.82, 18.46], [-1.45, 3.41, 19.24], [-12.18, 0.17, 7.31], [-0.0, 0.02, 8.65], [-12.18, 3.78, 9.52], [-13.53, 1.4, 9.89], [-12.18, 2.44, 11.06], [-0.0, 3.53, 12.07], [-12.18, 1.07, 12.39], [0.0, 0.0, 13.48], [-12.16, 3.81, 14.56], [-13.49, 1.38, 14.93], [-12.13, 2.45, 15.97], [-13.52, 3.52, 16.96], [-12.19, 1.06, 17.53], [-0.22, 4.85, 18.33], [-12.24, 3.84, 19.5], [-9.65, 2.8, 30.93], [-11.9, 1.98, 31.09], [-10.78, 1.16, 28.93], [-10.78, 3.62, 28.98], [-9.65, 2.8, 26.94], [-11.9, 1.98, 26.93], [-10.78, 1.15, 24.96], [-10.77, 3.6, 24.92], [-9.64, 2.8, 22.82], [-11.9, 1.95, 22.97], [-10.72, 1.12, 21.08], [-10.81, 3.52, 20.77], [-11.9, 4.44, 30.93], [-0.63, 3.62, 31.09], [-13.03, 2.8, 28.93], [-13.03, 0.34, 28.98], [-11.9, 4.43, 26.94], [-0.63, 3.61, 26.93], [-13.04, 2.82, 24.91], [-13.05, 0.35, 24.89], [-11.88, 4.4, 22.89], [-0.62, 3.62, 22.84], [-12.96, 2.61, 21.01], [-12.88, 0.29, 20.83], [-2.88, 2.8, 30.93], [-5.14, 1.98, 31.09], [-4.01, 1.16, 28.93], [-4.01, 3.62, 28.98], [-2.88, 2.8, 26.94], [-5.14, 1.98, 26.93], [-4.01, 1.14, 24.86], [-4.0, 3.6, 24.85], [-2.84, 2.78, 22.69], [-5.13, 2.0, 22.83], [-3.95, 1.15, 20.83], [-4.04, 3.63, 20.81], [-0.63, 1.16, 30.93], [-2.88, 0.34, 31.09], [-1.76, 4.43, 28.93], [-1.76, 1.98, 28.98], [-0.63, 1.16, 26.94], [-2.88, 0.34, 26.93], [-1.76, 4.44, 24.86], [-1.76, 1.98, 24.86], [-0.63, 1.17, 22.77], [-2.87, 0.34, 22.83], [-1.67, 4.57, 20.82], [-1.72, 2.01, 20.41], [-5.14, 4.44, 30.93], [-7.39, 3.62, 31.09], [-6.27, 2.8, 28.93], [-6.27, 0.34, 28.98], [-5.14, 4.43, 26.94], [-7.39, 3.61, 26.93], [-6.25, 2.81, 24.88], [-6.27, 0.36, 24.88], [-5.16, 4.47, 22.81], [-7.41, 3.66, 22.91], [-6.4, 2.84, 20.96], [-6.28, 0.48, 20.8], [-7.39, 1.16, 30.93], [-9.65, 0.34, 31.09], [-8.52, 4.43, 28.93], [-8.52, 1.98, 28.98], [-7.39, 1.16, 26.94], [-9.65, 0.34, 26.93], [-8.51, 4.42, 24.95], [-8.51, 1.98, 24.91], [-7.43, 1.22, 22.8], [-9.65, 0.35, 23.02], [-8.63, 4.58, 21.05], [-8.61, 2.04, 20.52]], "relaxed_positions_A": [[-9.48, 0.17, 7.31], [-10.83, 0.02, 8.65], [-9.47, 3.78, 9.52], [-10.82, 1.4, 9.89], [-9.47, 2.44, 11.06], [-10.82, 3.53, 12.07], [-9.47, 1.07, 12.39], [-10.82, 0.0, 13.48], [-9.48, 3.83, 14.53], [-10.83, 1.36, 14.88], [-9.53, 2.5, 15.91], [-10.83, 3.56, 17.04], [-9.48, 1.16, 17.36], [-10.68, 0.02, 18.4], [-9.34, 3.45, 19.45], [-6.77, 0.17, 7.31], [-8.12, 0.02, 8.65], [-6.77, 3.78, 9.52], [-8.12, 1.4, 9.89], [-6.77, 2.44, 11.06], [-8.12, 3.53, 12.07], [-6.76, 1.07, 12.39], [-8.12, 0.0, 13.48], [-6.76, 3.81, 14.51], [-8.13, 1.4, 14.91], [-6.68, 2.46, 15.95], [-8.14, 3.55, 16.93], [-6.74, 1.14, 17.48], [-8.25, -0.04, 18.32], [-6.66, 4.06, 19.38], [-4.06, 0.17, 7.31], [-5.42, 0.02, 8.65], [-4.06, 3.78, 9.52], [-5.41, 1.4, 9.89], [-4.06, 2.44, 11.06], [-5.41, 3.53, 12.07], [-4.06, 1.07, 12.39], [-5.41, 0.0, 13.48], [-4.07, 3.82, 14.48], [-5.43, 1.34, 14.86], [-4.18, 2.49, 15.88], [-5.43, 3.69, 16.9], [-3.99, 1.18, 17.31], [-5.17, 4.97, 18.32], [-4.07, 3.44, 18.99], [-1.36, 0.17, 7.31], [-2.71, 0.02, 8.65], [-1.35, 3.78, 9.52], [-2.71, 1.4, 9.89], [-1.35, 2.44, 11.06], [-2.71, 3.53, 12.07], [-1.35, 1.07, 12.39], [-2.71, 0.0, 13.48], [-1.33, 3.82, 14.5], [-2.7, 1.42, 14.88], [-1.24, 2.46, 15.9], [-2.7, 3.56, 16.77], [-1.32, 1.12, 17.32], [-2.72, 4.78, 18.29], [-1.45, 3.39, 19.19], [-12.18, 0.17, 7.31], [-0.0, 0.02, 8.65], [-12.18, 3.78, 9.52], [-13.53, 1.4, 9.89], [-12.18, 2.44, 11.06], [-0.0, 3.53, 12.07], [-12.18, 1.07, 12.39], [0.0, 0.0, 13.48], [-12.17, 3.82, 14.54], [-13.5, 1.34, 14.87], [-12.18, 2.44, 15.97], [-13.52, 3.58, 16.98], [-12.18, 1.08, 17.5], [-0.18, 4.86, 18.38], [-12.21, 3.79, 19.5], [-9.63, 2.73, 30.95], [-11.88, 1.91, 31.11], [-10.76, 1.09, 28.95], [-10.76, 3.54, 29.0], [-9.63, 2.72, 26.95], [-11.88, 1.9, 26.95], [-10.77, 1.08, 24.97], [-10.75, 3.53, 24.93], [-9.62, 2.73, 22.8], [-11.88, 1.87, 22.96], [-10.68, 1.04, 21.07], [-10.79, 3.44, 20.73], [-11.88, 4.36, 30.95], [-0.61, 3.55, 31.11], [-13.01, 2.72, 28.95], [-13.01, 0.27, 29.0], [-11.88, 4.36, 26.95], [-0.61, 3.54, 26.95], [-13.02, 2.75, 24.9], [-13.03, 0.27, 24.89], [-11.84, 4.31, 22.88], [-0.6, 3.54, 22.82], [-12.95, 2.5, 20.96], [-12.84, 0.19, 20.85], [-2.86, 2.73, 30.95], [-5.12, 1.91, 31.11], [-3.99, 1.09, 28.95], [-3.99, 3.54, 29.0], [-2.86, 2.72, 26.95], [-5.12, 1.9, 26.95], [-4.0, 1.07, 24.89], [-3.98, 3.53, 24.85], [-2.82, 2.7, 22.65], [-5.11, 1.92, 22.81], [-3.96, 1.06, 20.8], [-4.03, 3.55, 20.76], [-0.61, 1.09, 30.95], [-2.86, 0.27, 31.11], [-1.74, 4.36, 28.95], [-1.74, 1.91, 29.0], [-0.61, 1.09, 26.95], [-2.86, 0.27, 26.95], [-1.75, 4.37, 24.86], [-1.75, 1.91, 24.85], [-0.63, 1.08, 22.74], [-2.86, 0.26, 22.81], [-1.64, 4.54, 20.76], [-1.72, 1.99, 20.43], [-5.12, 4.36, 30.95], [-7.37, 3.55, 31.11], [-6.25, 2.72, 28.95], [-6.25, 0.27, 29.0], [-5.12, 4.36, 26.95], [-7.37, 3.54, 26.95], [-6.23, 2.72, 24.88], [-6.25, 0.27, 24.88], [-5.14, 4.38, 22.79], [-7.39, 3.58, 22.89], [-6.38, 2.75, 20.9], [-6.28, 0.38, 20.79], [-7.37, 1.09, 30.95], [-9.63, 0.27, 31.11], [-8.5, 4.36, 28.95], [-8.5, 1.91, 29.0], [-7.37, 1.09, 26.95], [-9.63, 0.27, 26.95], [-8.49, 4.34, 24.95], [-8.49, 1.91, 24.91], [-7.41, 1.15, 22.78], [-9.63, 0.28, 23.02], [-8.6, 4.54, 21.03], [-8.6, 2.01, 20.56]], "largest_force_eV_per_A": 0.122}, "run_times": ["structure search with the learned potential PET-MAD and D3 (147 atoms): 296 s on 16 vCPUs (AMD EPYC).", "r²SCAN+rVV10 relaxation of a slab in our DFT code, 3 runs (72 to 147 atoms): 63 to 1,584 s each on 16 vCPUs (AMD EPYC, Intel Xeon).", "r²SCAN+rVV10 single point of a slab in our DFT code (147 atoms): 277 s on 60 vCPUs (Intel Xeon).", "r²SCAN+rVV10 single point of a slab in our DFT code, 2 runs (72 to 75 atoms): 90 to 132 s each on 16 vCPUs (AMD EPYC)."]}